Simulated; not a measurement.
{"formula": "SrRh5Sb3", "space_group": "Cmcm", "property": "plasma frequency and Fermi velocity", "method": {"name": "r²SCAN", "program": "The DFT code and BoltzTraP2 26.3.1", "known_error": "In our tests on 28 metals, its plasma frequencies missed the measured ones by 13% in the median and were mostly too high, most of all in the magnets Fe and FeSn, at 1.7 and 2.6 times the measured."}, "notes": ["BoltzTraP2 interpolated the bands from 795 irreducible k-points. The sums over the Fermi surface are at 300 K, without spin–orbit coupling. The plasma frequency is Drude's, unscreened. All electrons are taken to have one mean free path λ, which isn't calculated. Correlations that make electrons heavier are left out."], "structure": {"cell": {"a": 4.17, "b": 13.33, "c": 12.991}, "sites": [["Sr", "4c", 0, 0.1843, 0.25], ["Rh", "4a", 0, 0, 0], ["Rh", "8f", 0, 0.1925, 0.5693], ["Rh", "8f", 0, 0.4458, 0.1385], ["Sb", "4c", 0, 0.9064, 0.25], ["Sb", "8f", 0, 0.3795, 0.5465]], "relaxed_in": "r²SCAN", "starting_structure": "a calculated one from the Alexandria database"}, "values": {"plasma_frequency_eV": 2.19, "rms_fermi_velocity_1e5_m_per_s": 2.8, "resistivity_times_mean_free_path_1e-16_ohm_m2": 31.4, "lowest_plasma_frequency_eV": 1.64, "highest_plasma_frequency_eV": 2.51, "resistivity_times_mean_free_path_along_best_axis_1e-16_ohm_m2": 25.7, "resistivity_times_mean_free_path_along_worst_axis_1e-16_ohm_m2": 53.2}, "ground_state": {"method": "r²SCAN", "program": "dft", "energy_above_hull_meV_per_atom": 31, "magnetic_order": "none"}, "notes_on_the_results": {"notes": ["The plasma frequency is 2.51 eV along a, 2.32 along c and 1.64 along b, with a root mean square of 2.19. On their own k-mesh, these sums have 0.47 states per eV and atom at the Fermi level.", "The resistivity times λ is 25.7 × 10⁻¹⁶ Ω m² along a, 26.4 along c and 53.2 along b, with a harmonic mean of 31.4."]}, "run_times": {"this_property": ["r²SCAN single point with band energies, 8 runs (18 atoms, 180 k-points): from 24 s (bands at 54 k-points) to 2.0 min (bands at 320 k-points) on 16 vCPUs, summing to 8.7 min.", "BoltzTraP2, band interpolation and Boltzmann transport, 4 runs (18 atoms, 9 bands): from 2 s (54 irreducible k-points) to 6 s (795 irreducible k-points) on 4 vCPUs (AMD EPYC), summing to 14 s.", "Together these used 2.3 vCPU-hours."]}}